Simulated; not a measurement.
{"formula": "MgMnTeO6", "space_group": "P-31c", "property": "altermagnetism and spin splitting", "method": {"name": "r²SCAN+U (U = 1.7 eV on Mn)", "program": "dft", "known_error": "Its classing of a given order agreed with a second analysis for all 137 antiferromagnets in our tests, so it is as sure as the calculated order and structure."}, "notes": ["These values belong to the calculated collinear order, which may well not be the real one, and another order would have others.", "The values leave out spin–orbit coupling.", "The remaining notes are on the crystal's structure and ground state.", "In our tests on oxides, the gap in r²SCAN with a U missed measured ones by 0.5 eV on average, and was about as often too wide as too narrow.", "r²SCAN+U can choose the wrong magnetic order, or give one to a crystal that really has none."], "structure": {"cell": {"a": 4.971, "c": 9.061}, "sites": [["Mg", "2b", 0, 0, 0], ["Mn", "2c", "1/3", "2/3", 0.25], ["Te", "2d", "2/3", "1/3", 0.25], ["O", "12i", 0.0038, 0.3579, 0.1351]], "relaxed_in": "r²SCAN+U (U = 1.7 eV on Mn)", "starting_structure": "a calculated one from the Alexandria database"}, "values": {"is_altermagnet": false, "largest_spin_moment_within_a_sphere_μB": 2.59}, "ground_state": {"method": "r²SCAN+U", "program": "dft", "energy_above_hull_meV_per_atom": 0, "magnetic_order": "antiferromagnetic"}, "notes_on_the_results": {"notes": ["In the calculated order, spins are opposed in 2/3 of the Mn–Mn pairs at 4.97 Å and in 1/3 at 5.36 Å. The real crystal's pattern can be another.", "It isn't an altermagnet, since a translation takes one spin's atoms to the other's, which makes the two spins' bands the same at every k-point. None of the orders that were searched is one."]}}